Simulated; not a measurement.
{"material": "amorphous Tb₀.₇Ba₀.₃O₀.₉₈N₀.₂₅ on 4H-SiC", "family": "amorphous insulators on GaN and silicon carbide", "design": {"channel": "4H-SiC", "host": "Tb", "guest": "Ba", "share": 0.3, "nitrogen": 0.2}, "what": "one periodic stack of amorphous Tb₀.₇Ba₀.₃O₀.₉₈N₀.₂₅ and 4H-SiC(0001), with two interfaces", "formula": "Ba12Tb28C120H24N12O48Si120", "method": "Quenched from the melt with the learned potential PET-MAD, and partly relaxed in r²SCAN (our DFT code) with the channel's inner planes held. The barriers use this stack's line-up, HSE06 edges for the channel, and dielectric-dependent PBE0 edges for the vibrating glass. The channel is two mirrored halves, whose backs are capped with hydrogen and face each other across a gap.", "check_against_measurements": {"summary": "Barriers for holes were compared with 18 photoemission values from three groups, mostly of simple oxides on GaN. A change of insulator within one group's values was 0.63 eV off, against 1.03 eV for predicting no change, but among the metal oxides alone it was hardly better than predicting no change. Barriers for electrons failed the same check (1.6 eV off, no better than no change), and oxynitrides, the interface's own dipole and the other properties are unchecked.", "properties": {"barrier for holes": {"bar": "missed, with an error in a change of 0.63 eV, where 0.5 was allowed and predicting no change gives 1.03", "least_change_taken_as_resolved": "0.65 eV"}}, "failed": {"barrier for electrons": "an error in a change of 1.63 eV, against a bar of 0.50 and 1.60 for predicting no change"}}, "caveats": ["The learned potential treated Tb as Y. DFT has Tb with its 4f shell in the core, so the edges leave out any 4f levels.", "By our own rule, a cell is partly crystallised if its cations' strongest Bragg peak is over half a perfect crystal's. Glassy ones have 0.15 to 0.4 of it, and some lie between.", "The hybrid's gaps of these glasses can miss those of real films by about 2 eV either way. Silica's is 9.9 eV against a measured 8.9 (Afanas'ev and Stesmans, 2000), and MgO's barriers on GaN are 2.3 eV for holes and 0.1 for electrons, against a measured 1.2 and 2.8 (Supardan and colleagues, 2019)."], "caution": "Some of these results are doubtful; see the notes after them.", "quench_ps": 13.8, "partly_crystallised": false, "strongest_bragg_peak_of_the_cations": 0.239, "barriers_ev": {"electrons": 0.103, "holes": -0.07}, "r2scan_gap_at_one_k_point_ev": 0.647, "largest_force_left_ev_angstrom": 0.045, "structure_from_learned_potential": {"lattice_angstrom": [[9.228, 5.328, 0.0], [-9.228, 5.328, 0.0], [0.0, 0.0, 48.808]], "sites_fractional": [["Si", 0.0056, 0.5098, 0.5653], ["Si", 0.1678, 0.8416, 0.562], ["Si", 0.001, 0.0027, 0.5568], ["Si", 0.1704, 0.3364, 0.564], ["Si", 0.3368, 0.6677, 0.5613], ["Si", 0.3363, 0.1694, 0.5531], ["Si", 0.5019, 0.5069, 0.5615], ["Si", 0.6687, 0.8377, 0.5618], ["Si", 0.4997, 0.9981, 0.562], ["Si", 0.6679, 0.334, 0.5652], ["Si", 0.8332, 0.6758, 0.5621], ["Si", 0.836, 0.1714, 0.5625], ["C", 0.1697, 0.6733, 0.5496], ["C", 0.3362, 0.0025, 0.5478], ["C", 0.168, 0.1688, 0.5478], ["C", 0.3337, 0.5004, 0.5483], ["C", 0.5025, 0.8356, 0.5482], ["C", 0.5032, 0.3376, 0.5493], ["C", 0.6677, 0.6718, 0.5481], ["C", 0.8353, 0.0049, 0.5486], ["C", 0.667, 0.168, 0.5498], ["C", 0.834, 0.5044, 0.5509], ["C", 0.0011, 0.8366, 0.5478], ["C", 0.0025, 0.339, 0.5502], ["Si", 0.1664, 0.6669, 0.5107], ["Si", 0.334, 0.9992, 0.5089], ["Si", 0.1662, 0.1673, 0.5086], ["Si", 0.3329, 0.5003, 0.5101], ["Si", 0.5005, 0.8334, 0.5099], ["Si", 0.502, 0.335, 0.5095], ["Si", 0.6664, 0.6675, 0.5099], ["Si", 0.8332, 0.0007, 0.5095], ["Si", 0.6674, 0.1676, 0.5107], ["Si", 0.8336, 0.5001, 0.5114], ["Si", 0.9997, 0.8328, 0.5093], ["Si", 0.0005, 0.3356, 0.5111], ["C", 0.1667, 0.5, 0.4971], ["C", 0.3333, 0.8333, 0.4971], ["C", 0.1667, 1.0, 0.4971], ["C", 0.3333, 0.3333, 0.4971], ["C", 0.5, 0.6667, 0.4971], ["C", 0.5, 0.1667, 0.4971], ["C", 0.6667, 0.5, 0.4971], ["C", 0.8333, 0.8333, 0.4971], ["C", 0.6667, 1.0, 0.4971], ["C", 0.8333, 0.3333, 0.4971], ["C", 0.0, 0.6667, 0.4971], ["C", 0.0, 0.1667, 0.4971], ["Si", 0.1667, 0.5, 0.4583], ["Si", 0.3333, 0.8333, 0.4583], ["Si", 0.1667, 1.0, 0.4583], ["Si", 0.3333, 0.3333, 0.4583], ["Si", 0.5, 0.6667, 0.4583], ["Si", 0.5, 0.1667, 0.4583], ["Si", 0.6667, 0.5, 0.4583], ["Si", 0.8333, 0.8333, 0.4583], ["Si", 0.6667, 1.0, 0.4583], ["Si", 0.8333, 0.3333, 0.4583], ["Si", 0.0, 0.6667, 0.4583], ["Si", 0.0, 0.1667, 0.4583], ["C", 0.1667, 0.6667, 0.4454], ["C", 0.3333, 0.0, 0.4454], ["C", 0.1667, 0.1667, 0.4454], ["C", 0.3333, 0.5, 0.4454], ["C", 0.5, 0.8333, 0.4454], ["C", 0.5, 0.3333, 0.4454], ["C", 0.6667, 0.6667, 0.4454], ["C", 0.8333, 0.0, 0.4454], ["C", 0.6667, 0.1667, 0.4454], ["C", 0.8333, 0.5, 0.4454], ["C", 0.0, 0.8333, 0.4454], ["C", 0.0, 0.3333, 0.4454], ["Si", 0.1667, 0.6667, 0.4067], ["Si", 0.3333, 0.0, 0.4067], ["Si", 0.1667, 0.1667, 0.4067], ["Si", 0.3333, 0.5, 0.4067], ["Si", 0.5, 0.8333, 0.4067], ["Si", 0.5, 0.3333, 0.4067], ["Si", 0.6667, 0.6667, 0.4067], ["Si", 0.8333, 0.0, 0.4067], ["Si", 0.6667, 0.1667, 0.4067], ["Si", 0.8333, 0.5, 0.4067], ["Si", 0.0, 0.8333, 0.4067], ["Si", 0.0, 0.3333, 0.4067], ["C", 1.0, 0.5, 0.3939], ["C", 0.1667, 0.8333, 0.3939], ["C", 0.0, 0.0, 0.3939], ["C", 0.1667, 0.3333, 0.3939], ["C", 0.3333, 0.6667, 0.3939], ["C", 0.3333, 0.1667, 0.3939], ["C", 0.5, 0.5, 0.3939], ["C", 0.6667, 0.8333, 0.3939], ["C", 0.5, 1.0, 0.3939], ["C", 0.6667, 0.3333, 0.3939], ["C", 0.8333, 0.6667, 0.3939], ["C", 0.8333, 0.1667, 0.3939], ["Si", 1.0, 0.5, 0.3551], ["Si", 0.1667, 0.8333, 0.3551], ["Si", 0.0, 0.0, 0.3551], ["Si", 0.1667, 0.3333, 0.3551], ["Si", 0.3333, 0.6667, 0.3551], ["Si", 0.3333, 0.1667, 0.3551], ["Si", 0.5, 0.5, 0.3551], ["Si", 0.6667, 0.8333, 0.3551], ["Si", 0.5, 1.0, 0.3551], ["Si", 0.6667, 0.3333, 0.3551], ["Si", 0.8333, 0.6667, 0.3551], ["Si", 0.8333, 0.1667, 0.3551], ["C", 0.1667, 0.6667, 0.3422], ["C", 0.3333, 0.0, 0.3422], ["C", 0.1667, 0.1667, 0.3422], ["C", 0.3333, 0.5, 0.3422], ["C", 0.5, 0.8333, 0.3422], ["C", 0.5, 0.3333, 0.3422], ["C", 0.6667, 0.6667, 0.3422], ["C", 0.8333, 0.0, 0.3422], ["C", 0.6667, 0.1667, 0.3422], ["C", 0.8333, 0.5, 0.3422], ["C", 0.0, 0.8333, 0.3422], ["C", 0.0, 0.3333, 0.3422], ["H", 0.1667, 0.6667, 0.3203], ["H", 0.3333, 0.0, 0.3203], ["H", 0.1667, 0.1667, 0.3203], ["H", 0.3333, 0.5, 0.3203], ["H", 0.5, 0.8333, 0.3203], ["H", 0.5, 0.3333, 0.3203], ["H", 0.6667, 0.6667, 0.3203], ["H", 0.8333, 0.0, 0.3203], ["H", 0.6667, 0.1667, 0.3203], ["H", 0.8333, 0.5, 0.3203], ["H", 0.0, 0.8333, 0.3203], ["H", 0.0, 0.3333, 0.3203], ["Si", 0.0042, 0.4992, 0.9983], ["Si", 0.1622, 0.8367, 0.9956], ["Si", 0.0011, 0.0027, 0.0002], ["Si", 0.1629, 0.3289, 0.9981], ["Si", 0.333, 0.6674, 0.9979], ["Si", 0.3381, 0.1723, 0.0], ["Si", 0.5004, 0.5016, 0.0059], ["Si", 0.6627, 0.8322, 0.9982], ["Si", 0.4957, 0.9962, 0.0006], ["Si", 0.6698, 0.3427, 0.0008], ["Si", 0.8337, 0.6711, 0.0017], ["Si", 0.8255, 0.165, 0.9985], ["C", 0.1672, 0.6694, 0.011], ["C", 0.3306, 0.0008, 0.0121], ["C", 0.169, 0.169, 0.0127], ["C", 0.3296, 0.4985, 0.0119], ["C", 0.4984, 0.8311, 0.0128], ["C", 0.5023, 0.3362, 0.0143], ["C", 0.6657, 0.6692, 0.0139], ["C", 0.8301, 0.0, 0.0119], ["C", 0.6628, 0.1692, 0.0124], ["C", 0.8383, 0.504, 0.0129], ["C", 0.0004, 0.8362, 0.0131], ["C", 0.9978, 0.3301, 0.0118], ["Si", 0.1669, 0.668, 0.0503], ["Si", 0.3318, 0.9993, 0.0509], ["Si", 0.1667, 0.1669, 0.0514], ["Si", 0.3318, 0.4997, 0.0517], ["Si", 0.4995, 0.8328, 0.0513], ["Si", 0.5003, 0.333, 0.0527], ["Si", 0.6669, 0.6679, 0.0524], ["Si", 0.8325, 0.0001, 0.0509], ["Si", 0.6662, 0.1671, 0.0513], ["Si", 0.8352, 0.5007, 0.0515], ["Si", 0.0012, 0.8341, 0.0514], ["Si", 0.9996, 0.3324, 0.0509], ["C", 0.1667, 0.5, 0.0644], ["C", 0.3333, 0.8333, 0.0644], ["C", 0.1667, 1.0, 0.0644], ["C", 0.3333, 0.3333, 0.0644], ["C", 0.5, 0.6667, 0.0644], ["C", 0.5, 0.1667, 0.0644], ["C", 0.6667, 0.5, 0.0644], ["C", 0.8333, 0.8333, 0.0644], ["C", 0.6667, 1.0, 0.0644], ["C", 0.8333, 0.3333, 0.0644], ["C", 0.0, 0.6667, 0.0644], ["C", 0.0, 0.1667, 0.0644], ["Si", 0.1667, 0.5, 0.1032], ["Si", 0.3333, 0.8333, 0.1032], ["Si", 0.1667, 1.0, 0.1032], ["Si", 0.3333, 0.3333, 0.1032], ["Si", 0.5, 0.6667, 0.1032], ["Si", 0.5, 0.1667, 0.1032], ["Si", 0.6667, 0.5, 0.1032], ["Si", 0.8333, 0.8333, 0.1032], ["Si", 0.6667, 1.0, 0.1032], ["Si", 0.8333, 0.3333, 0.1032], ["Si", 0.0, 0.6667, 0.1032], ["Si", 0.0, 0.1667, 0.1032], ["C", 0.1667, 0.6667, 0.1161], ["C", 0.3333, 0.0, 0.1161], ["C", 0.1667, 0.1667, 0.1161], ["C", 0.3333, 0.5, 0.1161], ["C", 0.5, 0.8333, 0.1161], ["C", 0.5, 0.3333, 0.1161], ["C", 0.6667, 0.6667, 0.1161], ["C", 0.8333, 0.0, 0.1161], ["C", 0.6667, 0.1667, 0.1161], ["C", 0.8333, 0.5, 0.1161], ["C", 0.0, 0.8333, 0.1161], ["C", 0.0, 0.3333, 0.1161], ["Si", 0.1667, 0.6667, 0.1548], ["Si", 0.3333, 0.0, 0.1548], ["Si", 0.1667, 0.1667, 0.1548], ["Si", 0.3333, 0.5, 0.1548], ["Si", 0.5, 0.8333, 0.1548], ["Si", 0.5, 0.3333, 0.1548], ["Si", 0.6667, 0.6667, 0.1548], ["Si", 0.8333, 0.0, 0.1548], ["Si", 0.6667, 0.1667, 0.1548], ["Si", 0.8333, 0.5, 0.1548], ["Si", 0.0, 0.8333, 0.1548], ["Si", 0.0, 0.3333, 0.1548], ["C", 1.0, 0.5, 0.1675], ["C", 0.1667, 0.8333, 0.1675], ["C", 0.0, 0.0, 0.1675], ["C", 0.1667, 0.3333, 0.1675], ["C", 0.3333, 0.6667, 0.1675], ["C", 0.3333, 0.1667, 0.1675], ["C", 0.5, 0.5, 0.1675], ["C", 0.6667, 0.8333, 0.1675], ["C", 0.5, 1.0, 0.1675], ["C", 0.6667, 0.3333, 0.1675], ["C", 0.8333, 0.6667, 0.1675], ["C", 0.8333, 0.1667, 0.1675], ["Si", 1.0, 0.5, 0.2063], ["Si", 0.1667, 0.8333, 0.2063], ["Si", 0.0, 0.0, 0.2063], ["Si", 0.1667, 0.3333, 0.2063], ["Si", 0.3333, 0.6667, 0.2063], ["Si", 0.3333, 0.1667, 0.2063], ["Si", 0.5, 0.5, 0.2063], ["Si", 0.6667, 0.8333, 0.2063], ["Si", 0.5, 1.0, 0.2063], ["Si", 0.6667, 0.3333, 0.2063], ["Si", 0.8333, 0.6667, 0.2063], ["Si", 0.8333, 0.1667, 0.2063], ["C", 0.1667, 0.6667, 0.2193], ["C", 0.3333, 0.0, 0.2193], ["C", 0.1667, 0.1667, 0.2193], ["C", 0.3333, 0.5, 0.2193], ["C", 0.5, 0.8333, 0.2193], ["C", 0.5, 0.3333, 0.2193], ["C", 0.6667, 0.6667, 0.2193], ["C", 0.8333, 0.0, 0.2193], ["C", 0.6667, 0.1667, 0.2193], ["C", 0.8333, 0.5, 0.2193], ["C", 0.0, 0.8333, 0.2193], ["C", 0.0, 0.3333, 0.2193], ["H", 0.1667, 0.6667, 0.2412], ["H", 0.3333, 0.0, 0.2412], ["H", 0.1667, 0.1667, 0.2412], ["H", 0.3333, 0.5, 0.2412], ["H", 0.5, 0.8333, 0.2412], ["H", 0.5, 0.3333, 0.2412], ["H", 0.6667, 0.6667, 0.2412], ["H", 0.8333, 0.0, 0.2412], ["H", 0.6667, 0.1667, 0.2412], ["H", 0.8333, 0.5, 0.2412], ["H", 0.0, 0.8333, 0.2412], ["H", 0.0, 0.3333, 0.2412], ["N", 0.5131, 0.9657, 0.7376], ["N", 0.9513, 0.0461, 0.9124], ["Ba", 0.5855, 0.9254, 0.6812], ["Tb", 0.6904, 0.6353, 0.6851], ["O", 0.8518, 0.6204, 0.7147], ["Ba", 0.2552, 0.2197, 0.7467], ["O", 0.1636, 0.3251, 0.9644], ["O", 0.3953, 0.5588, 0.8517], ["N", 0.7605, 0.1322, 0.7881], ["O", 0.3386, 0.6603, 0.9646], ["O", 0.5011, 0.5135, 0.6543], ["Tb", 0.5251, 0.6768, 0.6238], ["O", 0.2734, 0.6846, 0.8145], ["O", 0.8312, 0.159, 0.5962], ["Tb", 0.6183, 0.1354, 0.6241], ["O", 0.0033, 0.4867, 0.965], ["O", 0.6804, 0.8501, 0.5949], ["N", 0.6569, 0.327, 0.6], ["O", 0.2935, 0.0134, 0.7684], ["N", 0.8575, 0.6852, 0.9079], ["Tb", 0.0056, 0.6028, 0.6853], ["Ba", 0.4046, 0.4765, 0.9384], ["O", 0.2282, 0.7313, 0.898], ["Ba", 0.4539, 0.682, 0.7428], ["Tb", 0.6025, 0.1745, 0.9426], ["O", 0.1334, 0.3175, 0.7164], ["O", 0.0265, 0.6387, 0.8529], ["O", 0.7923, 0.3306, 0.9178], ["Ba", 0.0073, 0.4083, 0.7455], ["O", 0.6181, 0.3228, 0.7548], ["Tb", 0.8416, 0.8496, 0.9395], ["O", 0.3636, 0.203, 0.9671], ["O", 0.5109, 0.512, 0.5942], ["O", 0.4947, 0.9839, 0.9674], ["O", 0.8403, 0.7056, 0.5948], ["Tb", 0.8677, 0.9801, 0.6269], ["Tb", 0.0796, 0.1634, 0.8774], ["O", 0.5252, 0.494, 0.716], ["O", 0.1825, 0.6477, 0.7186], ["Tb", 0.3374, 0.7191, 0.8594], ["Tb", 0.3185, 0.8229, 0.9386], ["O", 0.3918, 0.739, 0.6497], ["Ba", 0.7413, 0.8224, 0.8662], ["Ba", 0.9225, 0.5084, 0.8095], ["O", 0.815, 0.198, 0.7135], ["N", 0.0725, 0.1107, 0.6525], ["Tb", 0.0154, 0.3343, 0.6211], ["Tb", 0.9764, 0.2551, 0.9343], ["Tb", 0.8637, 0.543, 0.9421], ["Tb", 0.535, 0.1175, 0.7756], ["Tb", 0.9607, 0.137, 0.8004], ["Tb", 0.2042, 0.0768, 0.9372], ["Tb", 0.8245, 0.5354, 0.6198], ["Tb", 0.9766, 0.2036, 0.6837], ["Ba", 0.198, 0.898, 0.8141], ["O", 0.8212, 0.6755, 0.9688], ["Tb", 0.3325, 0.5203, 0.8096], ["N", 0.0166, 0.5253, 0.6007], ["Ba", 0.6155, 0.2749, 0.7008], ["N", 0.7251, 0.8216, 0.7218], ["O", 0.0961, 0.7649, 0.6541], ["N", 0.1557, 0.0056, 0.861], ["O", 0.8899, 0.6779, 0.7727], ["O", 0.0467, 0.4225, 0.6647], ["O", 0.6593, 0.8172, 0.9651], ["N", 0.1575, 0.8477, 0.9607], ["O", 0.4789, 0.9819, 0.595], ["O", 0.7187, 0.8075, 0.6528], ["Ba", 0.3065, 0.5115, 0.6834], ["O", 0.9676, 0.0363, 0.762], ["O", 0.8029, 0.1622, 0.9652], ["O", 0.1744, 0.8693, 0.5943], ["O", 0.7879, 0.5022, 0.6637], ["O", 0.3494, 0.6682, 0.5943], ["O", 0.6698, 0.3645, 0.9673], ["O", 0.0091, 0.0115, 0.967], ["O", 0.886, 0.0731, 0.8426], ["Tb", 0.1893, 0.9945, 0.6678], ["O", 0.497, 0.5485, 0.7795], ["Tb", 0.916, 0.4361, 0.88], ["Tb", 0.6695, 0.5404, 0.754], ["N", 0.1741, 0.314, 0.5975], ["O", 0.1281, 0.3561, 0.7904], ["O", 0.4475, 0.105, 0.6564], ["Tb", 0.0695, 0.7986, 0.8847], ["Ba", 0.3748, 0.2864, 0.6239], ["Ba", 0.4243, 0.1803, 0.872], ["O", 0.049, 0.3515, 0.8927], ["O", 0.3999, 0.0522, 0.919], ["O", 0.7744, 0.3191, 0.8478], ["N", 0.1531, 0.9628, 0.7117], ["Tb", 0.232, 0.7434, 0.6206], ["O", 0.7916, 0.1207, 0.6492], ["Tb", 0.2739, 0.8769, 0.7341], ["O", 0.2818, 0.2554, 0.9064], ["Tb", 0.7545, 0.0282, 0.7442], ["Tb", 0.939, 0.8438, 0.7377], ["Tb", 0.6766, 0.095, 0.8349], ["O", 0.4765, 0.0815, 0.8197], ["O", 0.5562, 0.8991, 0.861]]}, "structure_after_r2scan": {"lattice_angstrom": [[9.228, 5.328, 0.0], [-9.228, 5.328, 0.0], [0.0, 0.0, 48.808]], "sites_fractional": [["Si", 0.0036, 0.5047, 0.5656], ["Si", 0.1674, 0.8388, 0.5622], ["Si", 0.0007, 0.0003, 0.5543], ["Si", 0.1685, 0.3323, 0.5642], ["Si", 0.3362, 0.6644, 0.5613], ["Si", 0.3359, 0.1663, 0.553], ["Si", 0.4998, 0.5014, 0.5617], ["Si", 0.6647, 0.832, 0.5625], ["Si", 0.4982, 0.9949, 0.5619], ["Si", 0.6665, 0.3296, 0.5656], ["Si", 0.8314, 0.6732, 0.5628], ["Si", 0.8325, 0.1675, 0.5623], ["C", 0.1684, 0.67, 0.5499], ["C", 0.3345, 0.9993, 0.5477], ["C", 0.1682, 0.167, 0.5476], ["C", 0.3323, 0.4969, 0.5484], ["C", 0.5011, 0.8327, 0.5482], ["C", 0.5027, 0.3342, 0.5491], ["C", 0.666, 0.668, 0.5485], ["C", 0.8332, 0.0006, 0.549], ["C", 0.6653, 0.1649, 0.5495], ["C", 0.8331, 0.5023, 0.5514], ["C", 0.0, 0.8336, 0.5481], ["C", 0.0008, 0.3351, 0.5503], ["Si", 0.1664, 0.6665, 0.5109], ["Si", 0.334, 0.9989, 0.509], ["Si", 0.1668, 0.1675, 0.5083], ["Si", 0.3326, 0.4998, 0.5103], ["Si", 0.5005, 0.8328, 0.5101], ["Si", 0.5018, 0.3342, 0.5096], ["Si", 0.6658, 0.6667, 0.5103], ["Si", 0.8324, 0.9997, 0.5094], ["Si", 0.6671, 0.1672, 0.5108], ["Si", 0.8332, 0.4997, 0.5117], ["Si", 0.9995, 0.832, 0.5092], ["Si", 0.0003, 0.3352, 0.5112], ["C", 0.1667, 0.5, 0.4971], ["C", 0.3333, 0.8333, 0.4971], ["C", 0.1667, 1.0, 0.4971], ["C", 0.3333, 0.3333, 0.4971], ["C", 0.5, 0.6667, 0.4971], ["C", 0.5, 0.1667, 0.4971], ["C", 0.6667, 0.5, 0.4971], ["C", 0.8333, 0.8333, 0.4971], ["C", 0.6667, 1.0, 0.4971], ["C", 0.8333, 0.3333, 0.4971], ["C", 0.0, 0.6667, 0.4971], ["C", 0.0, 0.1667, 0.4971], ["Si", 0.1667, 0.5, 0.4583], ["Si", 0.3333, 0.8333, 0.4583], ["Si", 0.1667, 1.0, 0.4583], ["Si", 0.3333, 0.3333, 0.4583], ["Si", 0.5, 0.6667, 0.4583], ["Si", 0.5, 0.1667, 0.4583], ["Si", 0.6667, 0.5, 0.4583], ["Si", 0.8333, 0.8333, 0.4583], ["Si", 0.6667, 1.0, 0.4583], ["Si", 0.8333, 0.3333, 0.4583], ["Si", 0.0, 0.6667, 0.4583], ["Si", 0.0, 0.1667, 0.4583], ["C", 0.1667, 0.6667, 0.4454], ["C", 0.3333, 0.0, 0.4454], ["C", 0.1667, 0.1667, 0.4454], ["C", 0.3333, 0.5, 0.4454], ["C", 0.5, 0.8333, 0.4454], ["C", 0.5, 0.3333, 0.4454], ["C", 0.6667, 0.6667, 0.4454], ["C", 0.8333, 0.0, 0.4454], ["C", 0.6667, 0.1667, 0.4454], ["C", 0.8333, 0.5, 0.4454], ["C", 0.0, 0.8333, 0.4454], ["C", 0.0, 0.3333, 0.4454], ["Si", 0.1667, 0.6667, 0.4067], ["Si", 0.3333, 0.0, 0.4067], ["Si", 0.1667, 0.1667, 0.4067], ["Si", 0.3333, 0.5, 0.4067], ["Si", 0.5, 0.8333, 0.4067], ["Si", 0.5, 0.3333, 0.4067], ["Si", 0.6667, 0.6667, 0.4067], ["Si", 0.8333, 0.0, 0.4067], ["Si", 0.6667, 0.1667, 0.4067], ["Si", 0.8333, 0.5, 0.4067], ["Si", 0.0, 0.8333, 0.4067], ["Si", 0.0, 0.3333, 0.4067], ["C", 1.0, 0.5, 0.3939], ["C", 0.1667, 0.8333, 0.3939], ["C", 0.0, 0.0, 0.3939], ["C", 0.1667, 0.3333, 0.3939], ["C", 0.3333, 0.6667, 0.3939], ["C", 0.3333, 0.1667, 0.3939], ["C", 0.5, 0.5, 0.3939], ["C", 0.6667, 0.8333, 0.3939], ["C", 0.5, 1.0, 0.3939], ["C", 0.6667, 0.3333, 0.3939], ["C", 0.8333, 0.6667, 0.3939], ["C", 0.8333, 0.1667, 0.3939], ["Si", 1.0, 0.5, 0.3551], ["Si", 0.1667, 0.8333, 0.3551], ["Si", 0.0, 0.0, 0.3551], ["Si", 0.1667, 0.3333, 0.3551], ["Si", 0.3333, 0.6667, 0.3551], ["Si", 0.3333, 0.1667, 0.3551], ["Si", 0.5, 0.5, 0.3551], ["Si", 0.6667, 0.8333, 0.3551], ["Si", 0.5, 1.0, 0.3551], ["Si", 0.6667, 0.3333, 0.3551], ["Si", 0.8333, 0.6667, 0.3551], ["Si", 0.8333, 0.1667, 0.3551], ["C", 0.1667, 0.6667, 0.3422], ["C", 0.3333, 0.0, 0.3422], ["C", 0.1667, 0.1667, 0.3422], ["C", 0.3333, 0.5, 0.3422], ["C", 0.5, 0.8333, 0.3422], ["C", 0.5, 0.3333, 0.3422], ["C", 0.6667, 0.6667, 0.3422], ["C", 0.8333, 0.0, 0.3422], ["C", 0.6667, 0.1667, 0.3422], ["C", 0.8333, 0.5, 0.3422], ["C", 0.0, 0.8333, 0.3422], ["C", 0.0, 0.3333, 0.3422], ["H", 0.1667, 0.6667, 0.3203], ["H", 0.3333, 0.0, 0.3203], ["H", 0.1667, 0.1667, 0.3203], ["H", 0.3333, 0.5, 0.3203], ["H", 0.5, 0.8333, 0.3203], ["H", 0.5, 0.3333, 0.3203], ["H", 0.6667, 0.6667, 0.3203], ["H", 0.8333, 0.0, 0.3203], ["H", 0.6667, 0.1667, 0.3203], ["H", 0.8333, 0.5, 0.3203], ["H", 0.0, 0.8333, 0.3203], ["H", 0.0, 0.3333, 0.3203], ["Si", 0.0047, 0.4977, 0.9985], ["Si", 0.1617, 0.8328, 0.9957], ["Si", 0.0001, 0.999, 0.0003], ["Si", 0.1622, 0.3265, 0.9987], ["Si", 0.3338, 0.6666, 0.9982], ["Si", 0.3349, 0.1693, 0.0001], ["Si", 0.5005, 0.501, 0.0092], ["Si", 0.6622, 0.8325, 0.9985], ["Si", 0.4956, 0.995, 0.0006], ["Si", 0.6696, 0.3408, 0.0002], ["Si", 0.833, 0.6694, 0.0014], ["Si", 0.8272, 0.1638, 0.9984], ["C", 0.1676, 0.6674, 0.0113], ["C", 0.3303, 0.9994, 0.0119], ["C", 0.1673, 0.1663, 0.013], ["C", 0.33, 0.4972, 0.0121], ["C", 0.4982, 0.8306, 0.013], ["C", 0.5016, 0.3344, 0.014], ["C", 0.6659, 0.6688, 0.0139], ["C", 0.8306, 0.999, 0.0119], ["C", 0.6634, 0.1682, 0.0121], ["C", 0.8374, 0.5025, 0.0125], ["C", 0.9996, 0.8332, 0.0131], ["C", 0.9979, 0.3292, 0.012], ["Si", 0.167, 0.6679, 0.0503], ["Si", 0.3313, 0.9987, 0.0507], ["Si", 0.166, 0.166, 0.0514], ["Si", 0.3315, 0.4995, 0.0521], ["Si", 0.4994, 0.833, 0.0513], ["Si", 0.5003, 0.3324, 0.0528], ["Si", 0.6674, 0.6683, 0.0527], ["Si", 0.8325, 0.0001, 0.0508], ["Si", 0.6665, 0.1671, 0.0511], ["Si", 0.8353, 0.5005, 0.0513], ["Si", 0.0011, 0.8333, 0.0513], ["Si", 0.9992, 0.3318, 0.0508], ["C", 0.1667, 0.5, 0.0644], ["C", 0.3333, 0.8333, 0.0644], ["C", 0.1667, 1.0, 0.0644], ["C", 0.3333, 0.3333, 0.0644], ["C", 0.5, 0.6667, 0.0644], ["C", 0.5, 0.1667, 0.0644], ["C", 0.6667, 0.5, 0.0644], ["C", 0.8333, 0.8333, 0.0644], ["C", 0.6667, 1.0, 0.0644], ["C", 0.8333, 0.3333, 0.0644], ["C", 0.0, 0.6667, 0.0644], ["C", 0.0, 0.1667, 0.0644], ["Si", 0.1667, 0.5, 0.1032], ["Si", 0.3333, 0.8333, 0.1032], ["Si", 0.1667, 1.0, 0.1032], ["Si", 0.3333, 0.3333, 0.1032], ["Si", 0.5, 0.6667, 0.1032], ["Si", 0.5, 0.1667, 0.1032], ["Si", 0.6667, 0.5, 0.1032], ["Si", 0.8333, 0.8333, 0.1032], ["Si", 0.6667, 1.0, 0.1032], ["Si", 0.8333, 0.3333, 0.1032], ["Si", 0.0, 0.6667, 0.1032], ["Si", 0.0, 0.1667, 0.1032], ["C", 0.1667, 0.6667, 0.1161], ["C", 0.3333, 0.0, 0.1161], ["C", 0.1667, 0.1667, 0.1161], ["C", 0.3333, 0.5, 0.1161], ["C", 0.5, 0.8333, 0.1161], ["C", 0.5, 0.3333, 0.1161], ["C", 0.6667, 0.6667, 0.1161], ["C", 0.8333, 0.0, 0.1161], ["C", 0.6667, 0.1667, 0.1161], ["C", 0.8333, 0.5, 0.1161], ["C", 0.0, 0.8333, 0.1161], ["C", 0.0, 0.3333, 0.1161], ["Si", 0.1667, 0.6667, 0.1548], ["Si", 0.3333, 0.0, 0.1548], ["Si", 0.1667, 0.1667, 0.1548], ["Si", 0.3333, 0.5, 0.1548], ["Si", 0.5, 0.8333, 0.1548], ["Si", 0.5, 0.3333, 0.1548], ["Si", 0.6667, 0.6667, 0.1548], ["Si", 0.8333, 0.0, 0.1548], ["Si", 0.6667, 0.1667, 0.1548], ["Si", 0.8333, 0.5, 0.1548], ["Si", 0.0, 0.8333, 0.1548], ["Si", 0.0, 0.3333, 0.1548], ["C", 1.0, 0.5, 0.1675], ["C", 0.1667, 0.8333, 0.1675], ["C", 0.0, 0.0, 0.1675], ["C", 0.1667, 0.3333, 0.1675], ["C", 0.3333, 0.6667, 0.1675], ["C", 0.3333, 0.1667, 0.1675], ["C", 0.5, 0.5, 0.1675], ["C", 0.6667, 0.8333, 0.1675], ["C", 0.5, 1.0, 0.1675], ["C", 0.6667, 0.3333, 0.1675], ["C", 0.8333, 0.6667, 0.1675], ["C", 0.8333, 0.1667, 0.1675], ["Si", 1.0, 0.5, 0.2063], ["Si", 0.1667, 0.8333, 0.2063], ["Si", 0.0, 0.0, 0.2063], ["Si", 0.1667, 0.3333, 0.2063], ["Si", 0.3333, 0.6667, 0.2063], ["Si", 0.3333, 0.1667, 0.2063], ["Si", 0.5, 0.5, 0.2063], ["Si", 0.6667, 0.8333, 0.2063], ["Si", 0.5, 1.0, 0.2063], ["Si", 0.6667, 0.3333, 0.2063], ["Si", 0.8333, 0.6667, 0.2063], ["Si", 0.8333, 0.1667, 0.2063], ["C", 0.1667, 0.6667, 0.2193], ["C", 0.3333, 0.0, 0.2193], ["C", 0.1667, 0.1667, 0.2193], ["C", 0.3333, 0.5, 0.2193], ["C", 0.5, 0.8333, 0.2193], ["C", 0.5, 0.3333, 0.2193], ["C", 0.6667, 0.6667, 0.2193], ["C", 0.8333, 0.0, 0.2193], ["C", 0.6667, 0.1667, 0.2193], ["C", 0.8333, 0.5, 0.2193], ["C", 0.0, 0.8333, 0.2193], ["C", 0.0, 0.3333, 0.2193], ["H", 0.1667, 0.6667, 0.2412], ["H", 0.3333, 0.0, 0.2412], ["H", 0.1667, 0.1667, 0.2412], ["H", 0.3333, 0.5, 0.2412], ["H", 0.5, 0.8333, 0.2412], ["H", 0.5, 0.3333, 0.2412], ["H", 0.6667, 0.6667, 0.2412], ["H", 0.8333, 0.0, 0.2412], ["H", 0.6667, 0.1667, 0.2412], ["H", 0.8333, 0.5, 0.2412], ["H", 0.0, 0.8333, 0.2412], ["H", 0.0, 0.3333, 0.2412], ["N", 0.4955, 0.9086, 0.7392], ["N", 0.9694, 0.0585, 0.9152], ["Ba", 0.5705, 0.895, 0.6823], ["Tb", 0.6732, 0.5932, 0.6865], ["O", 0.8331, 0.5663, 0.7158], ["Ba", 0.2437, 0.1693, 0.7447], ["O", 0.1661, 0.3238, 0.9652], ["O", 0.415, 0.5186, 0.853], ["N", 0.7438, 0.0704, 0.7898], ["O", 0.3406, 0.6563, 0.9651], ["O", 0.4835, 0.4833, 0.6544], ["Tb", 0.5135, 0.6552, 0.6245], ["O", 0.2576, 0.6266, 0.8202], ["O", 0.823, 0.1512, 0.5957], ["Tb", 0.6181, 0.1222, 0.6243], ["O", 0.0053, 0.4849, 0.9653], ["O", 0.6713, 0.8392, 0.5956], ["N", 0.6566, 0.3186, 0.6004], ["O", 0.2828, 0.9688, 0.7707], ["N", 0.8531, 0.6873, 0.9076], ["Tb", 0.9932, 0.567, 0.6858], ["Ba", 0.4116, 0.4595, 0.9405], ["O", 0.2158, 0.7055, 0.8982], ["Ba", 0.4339, 0.624, 0.7439], ["Tb", 0.6114, 0.1696, 0.9418], ["O", 0.1217, 0.2778, 0.7168], ["O", 0.9947, 0.6249, 0.8519], ["O", 0.8074, 0.3322, 0.9182], ["Ba", 0.9836, 0.3543, 0.7457], ["O", 0.6177, 0.2762, 0.7552], ["Tb", 0.8361, 0.8519, 0.9386], ["O", 0.3579, 0.2008, 0.9672], ["O", 0.5062, 0.4973, 0.5944], ["O", 0.4937, 0.9819, 0.9674], ["O", 0.8411, 0.7058, 0.5956], ["Tb", 0.8601, 0.9443, 0.628], ["Tb", 0.07, 0.1461, 0.8767], ["O", 0.5083, 0.4363, 0.7165], ["O", 0.1604, 0.5963, 0.7199], ["Tb", 0.3357, 0.6659, 0.8633], ["Tb", 0.3199, 0.8161, 0.9384], ["O", 0.3727, 0.7088, 0.6507], ["Ba", 0.7231, 0.7465, 0.8605], ["Ba", 0.9393, 0.4755, 0.8096], ["O", 0.796, 0.1395, 0.7134], ["N", 0.0654, 0.0724, 0.6535], ["Tb", 0.0046, 0.316, 0.6209], ["Tb", 0.9891, 0.2663, 0.9342], ["Tb", 0.8703, 0.5474, 0.942], ["Tb", 0.5279, 0.0712, 0.7769], ["Tb", 0.9512, 0.0891, 0.8011], ["Tb", 0.1998, 0.0692, 0.9366], ["Tb", 0.8216, 0.5279, 0.6207], ["Tb", 0.9658, 0.1663, 0.6833], ["Ba", 0.2046, 0.8678, 0.8181], ["O", 0.8158, 0.6728, 0.9685], ["Tb", 0.3224, 0.4665, 0.8121], ["N", 0.013, 0.5144, 0.6011], ["Ba", 0.6091, 0.2419, 0.7013], ["N", 0.7072, 0.7609, 0.7243], ["O", 0.0717, 0.7281, 0.6534], ["N", 0.1627, 0.9967, 0.8622], ["O", 0.881, 0.6298, 0.7735], ["O", 0.0308, 0.3871, 0.6657], ["O", 0.6572, 0.8167, 0.9655], ["N", 0.1561, 0.8368, 0.9606], ["O", 0.4754, 0.9768, 0.5947], ["O", 0.7086, 0.7732, 0.6539], ["Ba", 0.2894, 0.4781, 0.684], ["O", 0.9581, 0.9915, 0.7616], ["O", 0.809, 0.1614, 0.9649], ["O", 0.1716, 0.8647, 0.5946], ["O", 0.7726, 0.4635, 0.6638], ["O", 0.347, 0.6603, 0.5942], ["O", 0.6676, 0.3609, 0.9665], ["O", 0.0094, 0.0018, 0.9673], ["O", 0.8778, 0.0284, 0.8438], ["Tb", 0.1832, 0.9582, 0.6683], ["O", 0.4833, 0.4982, 0.781], ["Tb", 0.9146, 0.4231, 0.8789], ["Tb", 0.6587, 0.4924, 0.7548], ["N", 0.1681, 0.2995, 0.5976], ["O", 0.1083, 0.3173, 0.7929], ["O", 0.4395, 0.0721, 0.657], ["Tb", 0.0678, 0.7861, 0.8846], ["Ba", 0.3651, 0.261, 0.6236], ["Ba", 0.426, 0.1805, 0.8722], ["O", 0.0622, 0.3519, 0.8897], ["O", 0.4046, 0.0451, 0.9184], ["O", 0.7783, 0.2847, 0.8479], ["N", 0.1448, 0.9146, 0.7123], ["Tb", 0.2215, 0.7265, 0.6204], ["O", 0.7832, 0.0862, 0.6488], ["Tb", 0.2569, 0.8245, 0.7369], ["O", 0.2906, 0.2559, 0.9076], ["Tb", 0.7374, 0.9714, 0.745], ["Tb", 0.9283, 0.794, 0.7392], ["Tb", 0.6727, 0.0524, 0.8375], ["O", 0.4749, 0.045, 0.8217], ["O", 0.5513, 0.8457, 0.8628]]}, "definitions": "The barrier for holes is the channel's valence edge less the insulator's, and that for electrons is the insulator's conduction edge less the channel's. By our own rule, the glass's valence edge passes over one filled level for every 20 anions, which in oxides usually puts it 0.2 to 0.7 eV under the highest, and with nitrogen can put it further. Its conduction edge passes over up to as many empty levels that are spread over fewer than ten atoms.", "notes_on_the_results": {"known_limit": "Against 12 measured cases on GaN and SiC, ten of this method's conduction edges were within about 0.8 eV, as often high as low. MgO's was about 3 eV too low, and that of an oxide of Al and Ti 1.5 eV too high. So a change in the barrier for electrons between insulators was no better than predicting none. Where our DFT code holds a lanthanide's 4f shell in the core, it uses pslibrary's PAW files with an added f projector. That projector was set by agreement with VASP, so a repeat in VASP isn't wholly independent. "}, "run_times": ["r²SCAN and HSE06 on the channel's crystal in our DFT code (8 atoms): 8 s on 16 vCPUs (Intel Xeon).", "melt, quench and vibrations of the glass with PET-MAD, 6 runs (96 atoms): 1,498 to 1,754 s each on 4 vCPUs (AMD EPYC).", "r²SCAN relaxation of the glass in our DFT code, 6 runs (96 atoms): 163 to 958 s each on 16 vCPUs (AMD EPYC, Intel Xeon).", "levels of the glass in our DFT code, once with HSE06 and twice with dielectric-dependent PBE0, 6 runs (96 atoms): 318 to 675 s each on 16 vCPUs (AMD EPYC, Intel Xeon).", "melt and quench of the insulator on the channel with PET-MAD, 10 runs (268 atoms): 740 to 1,811 s each on 16 vCPUs (AMD EPYC, Intel Xeon).", "r²SCAN relaxation of the stack in our DFT code, 10 runs (364 atoms): 273 to 986 s each on 16 vCPUs (AMD EPYC, Intel Xeon)."]}